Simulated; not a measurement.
{"formula": "K2CuPu3O12", "space_group": "P-1", "property": "orbital make-up of the electronic states", "method": {"name": "r²SCAN+U (U = 1 eV on Pu), with Löwdin's projections of the states", "program": "dft", "known_error": "We haven't tested it with a U on an f shell, and without a U another choice of orbitals often changes a share by 10 to 60% of itself, and typically moves a centre by 0.1 eV, or by 0.3 for an early metal's d and 0.7 for a metal's p."}, "notes": ["The DFT code projects the states on free atoms' orbitals, made orthogonal by Löwdin's method, and our own script averages over energy, so counts and shares are approximate.", "A shell's centre is the mean energy of the middle 80% of its filled states, over all its element's atoms, and its marks are the means around their 10% and 90% points. Its count includes its share of the bonds, so a formally empty shell has one too.", "What a shell has below the lowest energy that is counted, as in the 2s bands of N, O and F, is left out, so its count can be short.", "Energies are from the valence-band top, and states are counted down to −12 eV, or −17 for K 3p. A shell may have gaps between its marks, so its centre is a mean and needn't be a level. Weight in a distant band can pull a mark far out, and the centre too.", "The U lowers the filled states of the shell that it acts on and raises the empty ones, so these figures depend on its size.", "In reality the 5f states of Pu are much changed by spin–orbit coupling and by correlation, which are left out, so their figures are only a rough guide.", "The shares of the highest filled and the lowest empty state are means over any states that are degenerate with them. Those within 0.3 eV can differ, since a flatter band nearby can outweigh that state.", "The rest of the states lies in shells that aren't named, such as most elements' outer s, or in no orbital, as between the atoms. Most metals' empty p shells aren't projected on, so their neighbours' counts and shares take in part of that weight.", "The d shell of Pu is wide enough to take in part of the neighbours' states, so its weight in the filled states can be too high.", "The remaining notes are on the crystal's structure and ground state.", "r²SCAN+U can choose the wrong magnetic order, or give one to a crystal that really has none.", "With a U, an order of the f orbitals can distort a crystal far more than it really does."], "caution": "The crystal's structure or ground state is in some doubt; see the notes after the results.", "structure": {"cell": {"a": 6.629, "b": 7.165, "c": 7.182, "alpha": 63.42, "beta": 70, "gamma": 65.94}, "sites": [["K", "2i", 0.3679, 0.4006, 0.3484], ["Cu", "1a", 0, 0, 0], ["Pu", "1b", 0, 0, 0.5], ["Pu", "1c", 0, 0.5, 0], ["Pu", "1d", 0.5, 0, 0], ["O", "2i", 0.0689, 0.6558, 0.6665], ["O", "2i", 0.0949, 0.6956, 0.0307], ["O", "2i", 0.1681, 0.9289, 0.2061], ["O", "2i", 0.2608, 0.9829, 0.5305], ["O", "2i", 0.3664, 0.3005, 0.0143], ["O", "2i", 0.3705, 0.1081, 0.7773]], "relaxed_in": "r²SCAN+U (U = 1 eV on Pu)", "starting_structure": "a calculated one from the Alexandria database"}, "values": {"filled_shells": {"K 3p": {"electrons_per_atom": 6.0, "centre_eV": -12.07, "lower_mark_eV": -12.2, "upper_mark_eV": -12.0}, "Cu 3d": {"electrons_per_atom": 9.2, "centre_eV": -2.18, "lower_mark_eV": -4.5, "upper_mark_eV": -0.7}, "Pu 6d": {"electrons_per_atom": 1.6, "centre_eV": -3.93, "lower_mark_eV": -5.0, "upper_mark_eV": -2.2}, "Pu 5f": {"electrons_per_atom": 4.8, "centre_eV": -2.32, "lower_mark_eV": -3.9, "upper_mark_eV": -0.9}, "O 2p": {"electrons_per_atom": 4.5, "centre_eV": -2.87, "lower_mark_eV": -4.6, "upper_mark_eV": -0.9}}, "shares_within_0.3_eV_of_the_valence_band_top_percent": {"O 2p": 53, "Cu 3d": 24, "Pu 5f": 16, "Pu 6d": 1, "the rest": 6}, "shares_within_0.3_eV_of_the_conduction_band_bottom_percent": {"Pu 5f": 86, "O 2p": 10, "Cu 3d": 1, "the rest": 3}, "shares_of_the_highest_filled_state_percent": {"O 2p": 53, "Cu 3d": 32, "Pu 5f": 6, "Pu 6d": 3, "the rest": 6}, "shares_of_the_lowest_empty_state_percent": {"Pu 5f": 92, "O 2p": 5, "the rest": 3}, "other_spins_edge_below_the_valence_band_top_eV": 0.39, "other_spins_edge_above_the_conduction_band_bottom_eV": 0.27, "top_and_bottom_have_opposite_spins": false}, "ground_state": {"method": "r²SCAN+U", "program": "dft", "energy_above_hull_meV_per_atom": 108, "magnetic_order": "ferromagnetic", "kind_of_order_is_decided_in_this_method": false}, "notes_on_the_results": {"notes": ["The highest energy at which K 3p holds most of the states is −11.89 eV, and the next band begins 5.80 eV above that.", "The remaining notes are on the crystal's structure and ground state.", "The crystal's relaxation began in space group R-3m with 18 atoms in the primitive cell, and didn't keep that symmetry.", "The ground state's moments on plutonium are the spins alone, without the orbital moments that spin–orbit coupling brings. The real moments on plutonium, and their order, may be quite different, or they may vanish.", "The magnetic order is undecided, since the lowest states are too close to rank with confidence.", "The gap depends on the order: in r²SCAN+U and on the same k-points, another state, with opposed spins and no net moment, has a gap that is 0.10 eV wider.", "The electrons with a U may settle in several states, and this is the lowest that a search found in this cell.", "The crystal has moments on Cu, which has no U, and in our tests on such compounds the gap in r²SCAN+U was typically a third of HSE06's."]}, "run_times": {"this_property": ["r²SCAN+U single point with density of states (18 atoms, 5×5×5 k-mesh, 810-point k-mesh for the density of states, spin-polarised): 9.5 min on 16 vCPUs (Intel Xeon)."]}}